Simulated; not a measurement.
{"material": "amorphous La₉₀Al₁₀ oxynitride with 20% N", "family": "amorphous high-κ oxides", "design": {"base": "La", "second": "Al", "second_percent": 10, "third": null, "third_percent": 0, "fourth": null, "fourth_percent": 0, "nitrogen": 20}, "nominal_atomic_percent": {"Al": 4.23, "La": 38.08, "N": 11.54, "O": 46.15}, "method": "One cell of this glass, which learned potentials quenched from the melt and DFT then relaxed. One cell's values scatter about the glass's. Springs kept the hot anions from pairing. So fast a quench leaves more disorder than a real glass has, and the composition may really crystallise or unmix. VASP then calculated the cells in r²SCAN+rVV10 at one k-point, without spin. A cell counts as relaxed if no force is over 0.15 eV/Å. A learned potential proposes how the ions follow a strain or a field, and directions in which it slides are pinned. That can leave one cell's modulus a fifth too high. The moduli are Voigt's averages, an upper bound. Neighbours are counted within 1.32 times the cation's usual distance to its three nearest anions, and their means are over the cations. The mean bond length averages each kind of bond's median. The formation energy is from the elements' crystals and molecules, whose runs had their own cutoff and k-meshes, with no correction. The electrons' responses are plain r²SCAN's. The spectrum is of independent electrons on a finer mesh, with the empty bands raised by HSE06's shift. Tauc's line is fitted where α is 30,000 to 200,000 per cm, and no gap is given where it ends well below the cells' lowest transitions. The index is at 633 nm, from ε∞ in a finite field, with that spectrum's dispersion.", "check_against_measurements": {"summary": "Against measurements on dense films and bulk glasses of oxides and oxynitrides, this method's mean error, and its root-mean-square error in a change, were: density 1% low and 5% (45 cases); Young's modulus 18% low and 21% (29 cases); index 1% high and 3% (34 cases); dielectric constant κ 3% low and 37% (76 cases); Tauc gap 13% low and 23% (31 cases, and 1 with no value). Over amorphous materials of all sorts, they were 1% high and 2% for 50 bond lengths, and 1% high and 13% for 53 coordination numbers. No formation energy or thermal conductivity was compared.", "properties": {"density": {"bar": "met", "least_change_taken_as_resolved": "12%"}, "Young's modulus": {"bar": "missed, with an error in a change of 21% (23% among films), against a bar of 11% and 64% for predicting no change", "least_change_taken_as_resolved": "26%"}, "refractive index": {"bar": "missed, with an error in a change of 4.1% among films, against a bar of 3.5% and 19% for predicting no change", "least_change_taken_as_resolved": "7%"}, "dielectric constant κ": {"bar": "missed, with an error in a change of 37% (45% among films), against a bar of 15% and 90% for predicting no change", "least_change_taken_as_resolved": "57%"}, "Tauc gap": {"bar": "missed, with an error in a change of 23%, against a bar of 9% and 39% for predicting no change", "least_change_taken_as_resolved": "26%"}, "mean bond length": {"bar": "missed, with an error in a change of 2.7% among films, against a bar of 2% and 22% for predicting no change", "least_change_taken_as_resolved": "4%"}, "mean coordination number": {"bar": "missed, with an error in a change of 13% (15% among films), against a bar of 10% and 69% for predicting no change", "least_change_taken_as_resolved": "17%"}}}, "known_limit": "In the comparison with measurements, five of nine films with much La or Zr had a calculated κ of 1.6 to 1.8 times the measured one, though two of LaLuO₃ had a third too little. So a rise in κ that comes from adding either may not be real.", "atoms_in_the_cell": {"Al": 4, "La": 37, "N": 11, "O": 45}, "density_g_per_cm3": 6.071, "youngs_modulus_gpa": 81.09, "mean_coordination": 5.829, "mean_bond_length_angstrom": 2.431, "formation_energy_ev_per_atom": -3.143, "static_dielectric_constant": 27.946, "refractive_index": 2.226, "tauc_gap_ev": 3.399, "bulk_modulus_gpa": 84.594, "shear_modulus_gpa": 30.252, "electronic_dielectric_constant": 4.697, "hse06_gap_between_levels_at_gamma_ev": 3.404, "failures": [], "structure_from_the_learned_potential": {"cubic_cell_side_angstrom": 11.918, "positions_angstrom": {"Al": [[11.63, 11.645, 7.133], [9.513, 3.57, 9.443], [0.686, 0.782, 1.584], [7.152, 8.03, 0.194]], "La": [[0.081, 1.113, 4.544], [2.973, 9.952, 1.824], [6.331, 9.233, 3.071], [9.01, 2.729, 6.312], [0.983, 7.191, 1.548], [0.685, 3.227, 11.465], [6.273, 0.928, 8.301], [7.369, 3.043, 11.568], [4.474, 6.265, 0.635], [7.128, 4.896, 2.872], [11.245, 8.613, 4.279], [5.503, 3.679, 6.056], [9.649, 10.228, 1.626], [9.687, 6.161, 0.291], [3.717, 0.506, 5.807], [3.656, 6.437, 7.652], [6.822, 6.22, 9.462], [11.367, 4.637, 3.741], [9.759, 0.483, 9.937], [2.23, 0.53, 9.086], [4.14, 3.675, 9.928], [10.921, 6.229, 7.533], [3.612, 1.129, 0.481], [1.793, 3.464, 6.992], [2.816, 3.488, 3.102], [8.182, 7.182, 5.606], [9.564, 1.873, 2.067], [6.526, 11.4, 11.59], [6.225, 0.954, 3.453], [0.298, 9.806, 10.631], [3.616, 6.933, 4.09], [8.686, 11.156, 5.454], [1.916, 9.684, 6.937], [1.274, 6.615, 10.045], [5.553, 9.379, 6.616], [4.024, 9.109, 10.056], [9.035, 9.054, 9.027]], "N": [[6.984, 1.385, 6.123], [1.442, 0.384, 6.55], [4.372, 8.232, 2.258], [10.617, 6.541, 5.223], [1.974, 2.785, 9.486], [4.013, 10.901, 7.667], [10.246, 0.723, 6.478], [1.022, 3.23, 4.794], [11.227, 11.778, 2.349], [2.12, 8.509, 11.868], [11.904, 11.337, 8.931]], "O": [[8.645, 6.934, 7.919], [1.694, 5.555, 3.011], [3.965, 11.234, 10.934], [1.307, 5.659, 7.853], [4.125, 2.161, 7.513], [7.093, 2.716, 2.034], [8.384, 0.828, 0.059], [10.748, 8.004, 1.733], [10.063, 10.339, 11.135], [11.497, 10.05, 6.157], [7.324, 6.826, 1.454], [8.322, 7.714, 10.844], [8.304, 11.872, 3.147], [6.036, 7.668, 4.796], [5.903, 4.804, 11.31], [0.102, 2.499, 1.769], [5.457, 10.831, 4.643], [3.517, 4.926, 5.848], [5.144, 11.611, 1.676], [11.169, 7.949, 9.399], [8.935, 9.09, 4.048], [3.062, 3.41, 0.497], [1.585, 8.694, 3.326], [2.118, 8.539, 8.877], [8.234, 2.368, 9.002], [5.401, 7.862, 8.407], [7.605, 11.192, 9.438], [7.507, 4.757, 5.178], [8.703, 4.805, 10.403], [4.744, 5.168, 2.778], [7.963, 9.442, 6.846], [3.471, 5.997, 10.155], [1.279, 0.614, 11.808], [4.485, 2.329, 4.347], [5.423, 4.816, 8.172], [5.657, 7.854, 11.246], [9.399, 4.513, 1.857], [10.084, 2.683, 4.191], [2.234, 0.744, 2.513], [3.422, 8.186, 6.098], [0.07, 5.604, 11.802], [10.31, 4.055, 7.975], [5.579, 1.783, 10.72], [10.445, 2.644, 10.627], [7.379, 9.61, 0.892]]}}, "structure_relaxed_by_dft": {"cubic_cell_side_angstrom": 11.875, "positions_angstrom": {"Al": [[11.563, 11.576, 7.147], [9.499, 3.576, 9.398], [0.683, 0.746, 1.639], [7.138, 8.001, 0.188]], "La": [[0.036, 1.1, 4.566], [3.004, 9.947, 1.971], [6.331, 9.172, 3.061], [8.949, 2.727, 6.309], [1.01, 7.196, 1.601], [0.683, 3.23, 11.43], [6.199, 0.877, 8.208], [7.35, 3.047, 11.499], [4.412, 6.204, 0.625], [7.112, 4.889, 2.851], [11.182, 8.586, 4.259], [5.449, 3.693, 6.024], [9.569, 10.181, 1.609], [9.674, 6.164, 0.288], [3.656, 0.487, 5.668], [3.632, 6.437, 7.674], [6.817, 6.22, 9.437], [11.303, 4.595, 3.71], [9.715, 0.504, 9.819], [2.307, 0.509, 8.951], [4.121, 3.67, 9.892], [10.907, 6.202, 7.519], [3.569, 1.124, 0.426], [1.756, 3.483, 6.987], [2.798, 3.462, 3.078], [8.161, 7.132, 5.598], [9.519, 1.875, 2.014], [6.52, 11.383, 11.509], [6.205, 0.952, 3.417], [0.372, 10.062, 10.83], [3.61, 6.889, 4.1], [8.714, 11.112, 5.426], [1.867, 9.613, 6.883], [1.238, 6.729, 10.068], [5.534, 9.354, 6.57], [4.039, 9.086, 10.058], [9.104, 9.032, 8.988]], "N": [[6.96, 1.299, 6.043], [1.405, 0.285, 6.491], [4.354, 8.189, 2.238], [10.596, 6.494, 5.179], [1.979, 2.719, 9.506], [4.052, 10.91, 7.567], [10.184, 0.733, 6.564], [0.998, 3.188, 4.812], [11.185, 11.682, 2.377], [2.1, 8.502, 11.845], [11.87, 11.267, 8.925]], "O": [[8.627, 6.906, 7.893], [1.703, 5.521, 3.008], [3.898, 11.27, 10.76], [1.32, 5.648, 7.887], [4.071, 2.152, 7.438], [7.094, 2.697, 2.02], [8.355, 0.821, 0.032], [10.742, 8.004, 1.696], [10.027, 10.338, 11.101], [11.347, 9.996, 6.166], [7.362, 6.822, 1.463], [8.324, 7.719, 10.811], [8.225, 11.772, 3.099], [6.014, 7.596, 4.759], [5.887, 4.789, 11.296], [0.118, 2.461, 1.774], [5.227, 10.741, 4.5], [3.491, 4.935, 5.836], [5.109, 11.633, 1.595], [11.154, 7.905, 9.331], [8.874, 9.02, 3.985], [3.039, 3.414, 0.51], [1.612, 8.681, 3.443], [2.239, 8.478, 8.796], [8.203, 2.41, 8.928], [5.405, 7.862, 8.378], [7.588, 11.174, 9.366], [7.485, 4.72, 5.161], [8.707, 4.824, 10.347], [4.734, 5.109, 2.775], [7.953, 9.425, 6.786], [3.438, 5.966, 10.168], [1.23, 0.474, 11.83], [4.465, 2.334, 4.318], [5.409, 4.8, 8.147], [5.648, 7.778, 11.209], [9.388, 4.482, 1.842], [10.002, 2.619, 4.173], [2.236, 0.741, 2.555], [3.421, 8.157, 6.088], [0.096, 5.596, 11.828], [10.348, 4.011, 7.941], [5.554, 1.79, 10.684], [10.385, 2.642, 10.614], [7.308, 9.588, 0.875]]}}, "run_times": ["melt and quench on the learned potential PET-MAD-S 1.6 (with VASP's single points, to correct its pressure), 6 runs (97 to 104 atoms): 5,110 to 9,620 s each on 4 vCPUs (AMD EPYC, Intel Xeon).", "r²SCAN+rVV10 relaxation in VASP, 6 runs (97 to 104 atoms): 504 to 3,760 s each on 16 vCPUs (AMD EPYC, Intel Xeon).", "r²SCAN response to a field in VASP, 4 runs (97 to 99 atoms): 2,138 to 5,522 s each on 16 vCPUs (AMD EPYC, Intel Xeon).", "r²SCAN+rVV10 force constants in VASP, 4 runs (97 to 99 atoms): 1,301 to 1,868 s each on 16 vCPUs (AMD EPYC, Intel Xeon).", "r²SCAN+rVV10 elastic constants in VASP, 6 runs (97 to 104 atoms): 2,280 to 5,053 s each on 16 vCPUs (AMD EPYC, Intel Xeon).", "HSE06 levels in VASP, 4 runs (97 to 99 atoms): 512 to 591 s each on 16 vCPUs (AMD EPYC, Intel Xeon).", "r²SCAN optical spectrum in VASP, 4 runs (97 to 99 atoms): 1,578 to 2,293 s each on 16 vCPUs (AMD EPYC).", "r²SCAN response to a field in VASP (again, by damped steps, as the Born charges had missed their sum rule) (97 atoms): 8,061 s on 16 vCPUs (AMD EPYC)."]}